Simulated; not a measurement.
{"formula": "BaHf4N6", "space_group": "Cmcm", "property": "electric field gradients and quadrupole couplings", "method": {"name": "r²SCAN", "program": "dft", "known_error": "In our tests on 74 crystals, 83 quadrupole couplings of various elements lay typically 10% from the measured ones, and within 25% four times in five, though small ones can be far off."}, "notes": ["The gradients are for atoms at rest. Vzz is the tensor's principal value of largest size. A coupling is the size of eQVzz/h, for the isotope's tabulated quadrupole moment Q (Stone, IAEA, INDC(NDS)-0833, 2021). A site's number counts its element's sites in the structure's order.", "Spin–orbit coupling is left out, which can move the gradients at and beside Hf. In our tests it moved some heavy elements' by next to nothing, and Bi's in Bi₂Se₃ by over half."], "caution": "Some of these results are doubtful; see the notes after them.", "values": {"sites": {"Ba": {"Vzz_1e21_V_per_m2": -14.5, "asymmetry": 0.4, "isotope": "137Ba", "quadrupole_coupling_size_MHz": 83.0, "highest_NQR_line_MHz": 42.6}, "Hf1": {"Vzz_1e21_V_per_m2": -11.1, "asymmetry": 0.9, "isotope": "177Hf", "quadrupole_coupling_size_MHz": 906, "highest_NQR_line_MHz": 177}, "Hf2": {"Vzz_1e21_V_per_m2": -13.2, "asymmetry": 0.65, "isotope": "177Hf", "quadrupole_coupling_size_MHz": 1076, "highest_NQR_line_MHz": 220}, "N1": {"Vzz_1e21_V_per_m2": -1.15, "asymmetry": 0.5, "Vzz_axis": "at 54° to its shortest bond (to Hf)", "isotope": "14N", "quadrupole_coupling_size_MHz": 0.57, "highest_NQR_line_MHz": 0.499}, "N2": {"Vzz_1e21_V_per_m2": 1.69, "asymmetry": 0.91, "Vzz_axis": "along b", "isotope": "14N", "quadrupole_coupling_size_MHz": 0.833, "highest_NQR_line_MHz": 0.814}, "N3": {"Vzz_1e21_V_per_m2": -0.43, "asymmetry": 0.73, "Vzz_axis": "along b", "isotope": "14N", "quadrupole_coupling_size_MHz": 0.211, "highest_NQR_line_MHz": 0.197}, "N4": {"Vzz_1e21_V_per_m2": -2.26, "asymmetry": 0.72, "Vzz_axis": "towards a neighbouring Hf", "isotope": "14N", "quadrupole_coupling_size_MHz": 1.12, "highest_NQR_line_MHz": 1.04}}}, "structure": {"cell": {"a": 3.228, "b": 10.766, "c": 17.15}, "sites": [["Ba", "4c", 0, 0.1504, 0.25], ["Hf", "8f", 0, 0.1019, 0.6364], ["Hf", "8f", 0, 0.369, 0.5451], ["N", "4a", 0, 0, 0], ["N", "4c", 0, 0.8457, 0.25], ["N", "8f", 0, 0.2634, 0.0783], ["N", "8f", 0, 0.4766, 0.6432]], "relaxed_in": "r²SCAN", "starting_structure": "a calculated one from the Alexandria database"}, "ground_state": {"method": "r²SCAN", "program": "dft", "energy_above_hull_meV_per_atom": 16, "magnetic_order": "none"}, "notes_on_the_results": {"notes": ["By Löwdin's projections, N1's p orbital along the axis of Vzz holds 1.46 electrons, and the two across it 1.43 each on average; N2's p orbital along the axis of Vzz holds 1.35 electrons, and the two across it 1.41 each on average; N4's p orbital along the axis of Vzz holds 1.46 electrons, and the two across it 1.38 each on average. These counts move charge from anions to cations, so they compare only between sites with like neighbours, and to about 0.03 electron. In our tests an imbalance of under 0.2 electron followed the gradient poorly.", "Where the asymmetry is near 1, Vzz's sign and axis say little.", "The remaining notes are on the crystal's structure and ground state.", "At its size, the gap in r²SCAN is typically 20 to 40% too narrow, by our tests, and can be under half the real one."]}, "run_times": {"this_property": ["r²SCAN single point with electric field gradients (22 atoms, 160 k-points): 15 s on 16 vCPUs (AMD EPYC).", "r²SCAN single point (22 atoms, 160 k-points): 26 s on 16 vCPUs (AMD EPYC).", "Together these used 11 vCPU-minutes."]}}